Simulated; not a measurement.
{"film": "hydrogenated amorphous carbon (a-C:H) with 36% H", "guest": "Sb", "method": "Plane-wave PAW DFT in our DFT code, at Γ, in fixed periodic cells with one added atom of the guest. Many starts were proposed by a learned potential, and r²SCAN found every structure here, with a cutoff of 330 eV, coarse grids and a held total spin. Energies are single points at those structures, with a free spin and the program's search for lower electronic states, in r²SCAN, r²SCAN+rVV10 and PBEsol at 570 eV, and in HSE06 and DD-PBE0 at 510 eV. (The cutoffs are smooth, and the program's warnings quote their upper ends, 10% higher.) Another method may prefer another site, spin or path than r²SCAN's. DD-PBE0 is PBE0 with 1/ε∞ of exact exchange, here 0.27. A full shell with a wide gap was tested for a magnetic state only in r²SCAN. There is no spin–orbit coupling, and no thermal or zero-point term. A cell's highest filled and lowest empty Kohn–Sham levels are given where they lie at the guest, shifted for its images, which can put them outside the gap.", "cells": "The film is modelled by 5 periodic cells, with no surface, which were chosen from 12 for a low energy and a wide gap. Each was built from chosen groups, with no dangling bond, by Wooten, Winer and Weaire's bond switching on our own rough springs, at a chosen 1.75 g/cm³, so its chemistry is assumed, and a deposited film has more defects. The learned potential PET-MAD-S 1.6 then relaxed each, with or without a brief anneal, and kept whichever of 20 or more local disturbances lowered it, and r²SCAN+rVV10 relaxed it to zero stress. This record uses 2 of them.", "check_against_measurements": "We found no measured energy of solution or charge level to check these against. Ten ions' bonds in silica, two silicate glasses and As₂Se₃ were a mean of 3.7% from those in X-ray absorption, and mostly too long, which missed our mark of 3%. The measured ions have compensating charges nearby, which these lack, and six are in a glass of another composition.", "known_errors": "Cells scatter by a median 0.14 eV, and in 10 trials another seed's first search moved the stablest energy by a mean of 0.15 eV (each about 6% of a typical one), and at worst by 0.65 eV. In cells four times as large, 9 energies at charge +1 moved by a mean of 0.02 eV (about 1%), 16 at +2 by 0.10 eV (2%), and 10 at higher charges by 0.25 eV (5%), and at worst by 0.53 eV. About a tenth of charged sites have a potential that is centred away from the guest, and can be further off. VASP's r²SCAN, at the same structures, differed from 21 energies of solution by a mean of 0.04 eV (1.5%). A search twice as hard found a site over 0.1 eV lower for 16 of 81 charges, and ended that much higher for 3. Real films have rarer and deeper sites, and other defects, than a few small cells do, and their density may differ.", "film_alone": {"atoms_in_a_cell": {"C": 96, "H": 54}, "density_g_per_cm3": 1.75, "r²SCAN_permittivity_at_Γ_as_a_median_of_three_cells": {"static": 3.82, "optical": 3.73}, "gap_at_Γ_eV": {"r²SCAN": 2.42, "r²SCAN+rVV10": 2.41, "PBEsol": 2.22, "HSE06": 3.15, "DD-PBE0": 4.03}}, "definitions": "An energy of solution is that of moving one atom from its own crystal (rhombohedral Sb, relaxed in each semilocal method on a dense mesh), or from the vacuum, to the lowest site found in a cell. Any electrons go to or from the middle of that method's gap. A real contact sets another Fermi level, and each eV higher adds the charge × 1 eV, so a negative energy needn't mean that the metal dissolves. A charge is the whole cell's, and needn't be the guest's oxidation state. Its images are corrected by Kumagai and Oba's scheme. Charges from −1 to +2 were tried. A learned potential relaxed over 100 starts in a cell, in its voids and its bonds, and at each charge r²SCAN relaxed the lowest few and some others. The guest replaces no atom, so a slow reaction with the film could end lower. A charge has values only if r²SCAN leaves no loose electron, hole or spin in the film in at least half of the cells, though the film's own bonds may take up or give a pair of electrons. A level under 0 or over the gap lies in a band. Two of the film's atoms count as bonded up to 0.33 Å over their covalent radii's sum, unless both are Si, Ge, B or P and they share two or more N, O or C neighbours. A bond is listed as broken or made only if their distance also changes by over 0.5 Å, and a metal's contacts with metals, Si or Ge aren't listed.", "stablest_charge_at_mid-gap": {"r²SCAN": "0", "r²SCAN+rVV10": "0", "PBEsol": "0", "HSE06": "0", "DD-PBE0": "0"}, "its_mean_energy_of_solution_eV": {"from_its_crystal": {"r²SCAN": 2.08, "r²SCAN+rVV10": 1.87, "PBEsol": 2.12}, "from_the_free_atom": {"r²SCAN": -0.46, "r²SCAN+rVV10": -0.92, "PBEsol": -0.98, "HSE06": -0.19, "DD-PBE0": -0.19}}, "references'_moments_μB": {"the_free_atom": 3.0}, "mean_charge_levels_over_the_valence_edge_eV": {"r²SCAN": {"+1/0": 0.07, "0/−1": 2.0}, "r²SCAN+rVV10": {"+1/0": 0.07, "0/−1": 1.99}, "PBEsol": {"+1/0": 0.19, "0/−1": 1.83}, "HSE06": {"+1/0": 0.44, "0/−1": 2.38}, "DD-PBE0": {"+1/0": 0.85, "0/−1": 2.82}}, "methods_agree_on": {"the_stablest_charge": true, "the_sign_from_its_crystal": true, "the_sign_from_the_free_atom": true}, "by_charge": {"−1": {"mean_from_its_crystal_eV": {"r²SCAN": 2.87, "r²SCAN+rVV10": 2.66, "PBEsol": 2.84}, "mean_from_the_free_atom_eV": {"r²SCAN": 0.33, "r²SCAN+rVV10": -0.13, "PBEsol": -0.26, "HSE06": 0.62, "DD-PBE0": 0.62}, "r²SCAN_lowest_sites": {"cell 1": {"from_its_crystal_eV": 2.81, "charge_correction_in_that_eV": 0.52, "film's_bonds_changed": {"broken": {"C–H": 1}, "made": {"C–H": 1}}, "neighbours_Å": "C 2.25, C 2.28", "guest's_Bader_charge_e": -0.02, "cell's_moment_μB": 0, "atoms_within_3.6_Å_of_the_guest_xyz": "C 1.24 1.36 1.30; C 2.16 0.53 0.51; H 1.33 0.86 -1.81; H -0.12 -1.32 2.46; H 1.11 1.06 2.34; H 2.04 -1.26 1.67; H 0.07 -0.69 -2.98; H -0.35 -2.16 -2.16; H -2.10 1.87 -1.25; C 2.81 -0.69 1.16; H -1.74 -2.51 -0.64; C 2.97 1.28 -0.56; C 2.28 1.43 -1.92; C 1.18 2.89 1.16; H -2.99 0.64 1.52; H -0.89 2.80 1.76; C -0.87 3.33 -0.32; H -2.60 2.27 0.38; H 3.19 -1.34 0.36; H 0.34 1.74 -3.05; C -0.45 -1.64 -3.11; C -2.25 2.71 -0.55; C -0.28 3.39 1.07"}, "cell 2": {"from_its_crystal_eV": 2.93, "charge_correction_in_that_eV": 0.52, "film's_bonds_changed": {"broken": {"C–C": 1}}, "neighbours_Å": "C 2.17, C 2.23", "guest's_Bader_charge_e": 0.27, "cell's_moment_μB": 0, "atoms_within_3.6_Å_of_the_guest_xyz": "C -0.87 1.98 0.13; C -0.32 -0.06 -2.21; H 0.99 2.23 -0.57; H -0.84 -1.02 -2.24; H 0.44 -2.38 1.01; H -0.66 2.26 1.17; H -1.71 -0.29 2.11; H -1.12 -2.46 -0.63; H -2.69 1.01 0.54; C 0.11 2.85 -0.68; C 1.00 -0.36 -2.80; C -2.37 1.91 0.00; H 3.07 0.16 0.66; H 2.78 -1.46 -0.75; H -0.13 1.23 3.03; H -2.73 -0.19 -1.93; C -1.25 0.86 -3.02; H 2.61 1.77 -1.35; C 0.43 -3.36 0.54; C -0.56 -3.40 -0.61; H 0.70 -2.39 -2.51; C -1.57 -0.35 3.19"}}}, "0": {"mean_from_its_crystal_eV": {"r²SCAN": 2.08, "r²SCAN+rVV10": 1.87, "PBEsol": 2.12}, "mean_from_the_free_atom_eV": {"r²SCAN": -0.46, "r²SCAN+rVV10": -0.92, "PBEsol": -0.98, "HSE06": -0.19, "DD-PBE0": -0.19}, "r²SCAN_lowest_sites": {"cell 1": {"from_its_crystal_eV": 2.1, "film's_bonds_changed": {"broken": {"C–H": 1}, "made": {"C–H": 1}}, "neighbours_Å": "C 2.24, C 2.29", "guest's_Bader_charge_e": 0.41, "cell's_moment_μB": 1.0, "guest's_Hirshfeld_moment_μB": 0.73, "lowest_empty_level": {"over_the_film's_valence_edge_eV": 1.58, "share_on_the_guest": 0.49}, "atoms_within_3.6_Å_of_the_guest_xyz": "C 1.26 1.36 1.25; C 2.18 0.53 0.47; H 1.33 0.80 -1.91; H 1.10 1.05 2.28; H -0.10 -1.33 2.43; H 2.01 -1.26 1.64; C 2.79 -0.71 1.11; H -2.12 1.82 -1.34; H -0.34 -2.18 -2.24; H 0.07 -0.72 -3.08; H -1.74 -2.61 -0.71; C 2.96 1.25 -0.63; C 1.17 2.88 1.09; C 2.26 1.38 -1.99; H -0.89 2.79 1.70; H -3.02 0.62 1.44; C -0.88 3.27 -0.39; H -2.61 2.21 0.30; H 3.14 -1.38 0.31; C -0.29 3.37 0.99; C -2.26 2.65 -0.63"}, "cell 2": {"from_its_crystal_eV": 2.06, "film's_bonds_changed": "none", "neighbours_Å": "C 2.20, C 2.28, C 2.35", "guest's_Bader_charge_e": 0.56, "cell's_moment_μB": 1.0, "guest's_Hirshfeld_moment_μB": 0.15, "atoms_within_3.6_Å_of_the_guest_xyz": "C -1.93 -0.80 -0.67; C -2.17 -0.22 0.68; C -1.34 -0.82 1.75; H 0.91 -1.36 1.86; H -1.95 -1.88 -0.71; H 1.21 -0.58 -2.71; C -1.12 0.08 2.82; C -2.40 -0.21 -1.98; C -1.86 1.14 -2.30; H 3.10 -0.85 -0.12; H -0.22 3.24 0.59; H -0.94 2.17 2.33; H 1.84 1.65 -2.25; C -3.08 0.83 1.10; H 0.49 -3.27 0.71; H -0.24 -1.61 -2.97; C 1.11 -2.27 2.41; H -1.48 -3.25 0.25"}}}, "+1": {"mean_from_its_crystal_eV": {"r²SCAN": 3.22, "r²SCAN+rVV10": 3.01, "PBEsol": 3.04}, "mean_from_the_free_atom_eV": {"r²SCAN+rVV10": 0.22, "PBEsol": -0.06, "HSE06": 0.95, "DD-PBE0": 0.97}, "r²SCAN_lowest_sites": {"cell 1": {"charge_correction_in_that_eV": 0.41, "film's_bonds_changed": {"broken": {"C–H": 1}, "made": {"C–H": 1}}, "neighbours_Å": "C 2.14, C 2.31, C 2.53", "guest's_Bader_charge_e": 0.82, "cell's_moment_μB": 0, "lowest_empty_level": {"over_the_film's_valence_edge_eV": 0.18, "share_on_the_guest": 0.27}, "atoms_within_3.6_Å_of_the_guest_xyz": "C 0.26 0.54 2.05; C 0.78 -0.85 2.00; C -2.34 -0.26 0.91; H -1.16 -0.23 -2.25; C -2.68 0.63 -0.09; H 0.92 1.39 2.20; H 2.50 1.11 0.38; H -1.83 -2.22 0.15; C -0.98 0.48 2.95; C -2.52 -1.74 0.86; C 2.18 -1.28 1.97; C -2.23 -0.30 -2.40; H -0.41 -2.97 1.40; C -2.40 0.38 2.28; H 2.28 -2.47 0.22; C -3.03 0.20 -1.46; C 0.04 -1.72 3.01; H 0.23 0.01 -3.53"}, "cell 2": {"from_its_crystal_eV": 2.93, "charge_correction_in_that_eV": 0.37, "film's_bonds_changed": "none", "neighbours_Å": "C 2.22, C 2.27, C 2.42", "guest's_Bader_charge_e": 0.67, "cell's_moment_μB": 0, "atoms_within_3.6_Å_of_the_guest_xyz": "C -1.89 -0.95 -0.68; C -2.14 -0.36 0.65; C -1.35 -0.97 1.76; H 0.94 -1.51 1.81; H -1.82 -2.02 -0.70; C -1.11 -0.07 2.80; H 1.23 -0.71 -2.76; C -2.36 -0.37 -2.00; C -1.83 0.99 -2.31; H -0.93 1.98 2.28; H -0.21 3.15 0.63; H 3.13 -1.00 -0.15; C -3.07 0.68 1.07; H 1.87 1.52 -2.31; H -0.19 -1.75 -3.02; H 0.52 -3.43 0.66; C -1.60 1.34 2.89; C 1.14 -2.42 2.36"}}}}, "charges_with_no_value": {"+2": "In r²SCAN a hole lies in the film, or in a new bond between its anions, in most or all of the cells."}, "doubts": ["Some of these results are doubtful; see the notes after them."], "notes_on_the_results": {"doubts": ["At charge −1 in cell 1, the film ends 1.11 eV lower in r²SCAN once the guest is taken out again, and that gain isn't counted.", "At charge 0 in cell 1, the film ends 1.11 eV lower in r²SCAN once the guest is taken out again, and that gain isn't counted.", "At charge 0 in cell 2, in r²SCAN, r²SCAN+rVV10, PBEsol, HSE06 and DD-PBE0, much of the spin lies in the film, away from the guest.", "At charge +1 in cell 1, the film ends 1.11 eV lower in r²SCAN once the guest is taken out again, and that gain isn't counted.", "At charge +1 in cell 2, in r²SCAN, r²SCAN+rVV10, PBEsol and HSE06, a hole lies in the film, or in a new bond between its anions."]}, "run_times": ["the guest's starting places, by geometry alone, 2 runs: 17 s each on 4 vCPUs (AMD EPYC 9755).", "relaxations with a learned potential, and not DFT, 16 runs (151 atoms): 3 to 25 s each on one shared H100.", "relaxations at each charge, in r²SCAN at the searches' cutoff, in our DFT code, 2 runs (151 atoms): 125 to 128 s each on one H100.", "single points in r²SCAN, then r²SCAN+rVV10, then PBEsol, with the search for lower states, in our DFT code, 8 runs (150 to 151 atoms): 64 to 314 s each on 8 vCPUs (AMD EPYC, AMD EPYC 9755).", "single points in HSE06, then DD-PBE0, with the search for lower states, in our DFT code, 2 runs (150 atoms): 14 s each on one H200.", "relaxations at each charge, in r²SCAN at the searches' cutoff, in our DFT code (151 atoms): 375 s on 4 vCPUs (AMD EPYC 9755).", "relaxations of the film with the guest taken out, in r²SCAN at the searches' cutoff, in our DFT code, 4 runs (150 atoms): 67 to 213 s each on 4 vCPUs (AMD EPYC 9755).", "single points in r²SCAN, with the search for lower states, in our DFT code, 3 runs (150 atoms): 54 to 154 s each on 8 vCPUs (AMD EPYC 9755).", "single points in HSE06, then DD-PBE0, with the search for lower states, in our DFT code, 6 runs (151 atoms): 24 to 38 s each on one H100.", "the free atom in r²SCAN, in our DFT code (1 atoms): 38 s on 8 vCPUs (AMD EPYC).", "the free atom in r²SCAN+rVV10, in our DFT code (1 atoms): 64 s on 8 vCPUs (AMD EPYC).", "the free atom in PBEsol, in our DFT code (1 atoms): 25 s on 8 vCPUs (AMD EPYC).", "the free atom in HSE06, in our DFT code (1 atoms): 30 s on 8 vCPUs (AMD EPYC).", "the free atom in DD-PBE0, in our DFT code (1 atoms): 90 s on 8 vCPUs (Intel Xeon).", "the guest's own crystal, relaxed in r²SCAN, in our DFT code (2 atoms): 23 s on 8 vCPUs (AMD EPYC).", "the guest's own crystal, relaxed in r²SCAN+rVV10, in our DFT code (2 atoms): 21 s on 8 vCPUs (AMD EPYC).", "the guest's own crystal, relaxed in PBEsol, in our DFT code (2 atoms): 15 s on 8 vCPUs (AMD EPYC)."]}